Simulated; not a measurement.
{"formula": "Rb2SrP2O6", "space_group": "C2/m", "property": "refractive index and optical absorption", "method": {"name": "r²SCAN by independent particles, moved to HSE06's gap, without excitons, local fields, phonons or spin–orbit coupling", "program": "dft", "known_error": "In our tests on 54 crystals with direct gaps over 1.2 eV, it missed the refractive index measured below the gap by 3% on average, while Abbe numbers were about a quarter too high, and absorption near the edge was often only half the measured."}, "notes": ["The onsets share the error of HSE06's gap. In our tests on 19 crystals other than halides to which it gave over 6 eV, HSE06 missed the measured gap, mostly an edge of absorption, by 0.65 eV on average, and was usually too narrow.", "Coordinates of k are in the reciprocal axes of the conventional cell.", "The remaining notes are on the crystal's structure and ground state.", "The gap in r²SCAN is typically 20 to 30% too narrow, by our tests."], "values": {"refractive_index_at_long_wavelengths": 1.64, "electronic_permittivity": 2.68, "refractive_index_at_589_nm": 1.65, "birefringence_at_long_wavelengths": 0.009, "birefringence_at_589_nm": 0.008, "abbe_number": 60, "onset_of_direct_absorption_at_1_per_μm_eV": 6.83, "onset_above_band_gap_eV": 0.64, "onset_of_direct_absorption_at_10_per_μm_eV": 7.45, "direct_absorption_at_589_nm_per_μm": 0, "efficiency_of_an_ideal_solar_cell_0.5_μm_thick_by_direct_absorption_percent": 0.0}, "structure": {"cell": {"a": 10.479, "b": 5.996, "c": 6.954, "beta": 122.39}, "sites": [["Rb", "4i", 0.2191, 0, 0.6938], ["Sr", "2a", 0, 0, 0], ["P", "4i", 0.4517, 0, 0.3162], ["O", "4i", 0.2795, 0, 0.1999], ["O", "8j", 0.0097, 0.2875, 0.2643]], "relaxed_in": "r²SCAN", "starting_structure": "a calculated one from the Alexandria database"}, "ground_state": {"method": "r²SCAN", "program": "dft", "energy_above_hull_meV_per_atom": 3, "magnetic_order": "none"}, "notes_on_the_results": {"notes": ["Every transition is moved up by 0.85 eV, which makes the least direct gap 6.79 eV, as in HSE06. The band gap in HSE06 is 6.19 eV, and without phonons nothing is absorbed between the two.", "The transition across r²SCAN's least direct gap, at a point near k = (0.09, 0, −0.18), is weak: its Kane energy 2|p|²/m is 0.45 eV, as a mean over polarisations. The first transition at that point whose mean Kane energy is 1 eV or more lies 1.24 eV higher.", "Some polarisation reaches 1 per μm at 6.79 eV, and at 7.19 eV all of them do, a spread of 0.39 eV. The first polarisation lies nearly perpendicular to the ab plane and the last at 8° from a, 89° apart.", "Up to 14 eV, the mean ε₂, smoothed by 0.1 eV, has peaks of 3.2 at 8.8 eV, 3.2 at 10.1 eV, 2.5 at 11.2 eV and 2.2 at 12.5 eV."]}, "run_times": {"this_property": ["HSE06 single point with band energies (11 atoms, 36 k-points, bands at 4 k-points): 17 s on 16 vCPUs (Intel Xeon).", "r²SCAN single point with independent-particle optics (11 atoms, 100 k-points, 83 bands, k·p interpolation between the k-points): 56 s on 4 vCPUs (Intel Xeon).", "r²SCAN single point with independent-particle optics (11 atoms, 100 k-points, 1 k-point for the optics, 31 empty bands): 22 s on 4 vCPUs (Intel Xeon).", "Together these used 9.7 vCPU-minutes."]}}